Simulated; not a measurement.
{"formula": "C20H22F6S2Sb", "space_group": "P-1", "property": "magnetic ground state among collinear orders", "method": {"name": "r²SCAN+rVV10", "program": "dft", "known_error": "On insulators without a U in our tests, it told rightly whether a magnet has a net moment or is an antiferromagnet in 124 of 135, missed measured ordered moments by 0.4 μB on average, and gave an order to 9 of 22 that really have none. Its competing phases and elements may have used any of our builds. Put on one zero, their energies agreed within 0.13 meV per atom in nine of ten, but about one magnetic run in fifty ended in another state."}, "notes": ["The moments are spins alone, and a site's is that within a sphere whose radius is about 0.4 of its atom's shortest bond.", "A label such as C1 counts that element's sites, in the structure's order.", "The values leave out spin–orbit coupling."], "caution": "Some of these results are doubtful; see the notes after them.", "structure": {"cell": {"a": 7.299, "b": 8.356, "c": 9.589, "alpha": 100.79, "beta": 112.06, "gamma": 106.64}, "sites": [["C", "2i", 0.0779, 0.4684, 0.5368], ["C", "2i", 0.1125, 0.3224, 0.4685], ["C", "2i", 0.2876, 0.3033, 0.5758], ["C", "2i", 0.2603, 0.5703, 0.2268], ["C", "2i", 0.3922, 0.1753, 0.5655], ["C", "2i", 0.3903, 0.4342, 0.7268], ["C", "2i", 0.3936, 0.0905, 0.6955], ["C", "2i", 0.373, 0.715, 0.3926], ["C", "2i", 0.4185, 0.5774, 0.1539], ["C", "2i", 0.5065, 0.2358, 0.8611], ["Sb", "1a", 0, 0, 0], ["H", "2i", 0.0136, 0.2391, 0.3448], ["H", "2i", 0.125, 0.5912, 0.1445], ["H", "2i", 0.199, 0.4386, 0.2345], ["H", "2i", 0.2289, 0.0119, 0.6679], ["H", "2i", 0.3095, 0.0764, 0.4467], ["H", "2i", 0.288, 0.8033, 0.3939], ["H", "2i", 0.3405, 0.4726, 0.0389], ["H", "2i", 0.3518, 0.7793, 0.059], ["H", "2i", 0.3739, 0.6564, 0.4853], ["H", "2i", 0.3982, 0.2253, 0.9155], ["H", "2i", 0.4764, 0.0002, 0.6951], ["S", "2i", 0.2687, 0.5787, 0.7369], ["F", "2i", 0.0104, 0.1738, 0.8978], ["F", "2i", 0.1548, 0.9135, 0.9059], ["F", "2i", 0.2608, 0.1586, 0.1801]], "relaxed_in": "r²SCAN+rVV10", "starting_structure": "a measured one from the Crystallography Open Database"}, "values": {"magnetic_order": "antiferromagnetic", "kind_of_order_is_decided_in_this_method": false, "net_moment_μB_per_formula_unit": 0.0, "site_moments_μB": {"C1": [0.04, -0.04], "C2": [0.02, -0.02], "C3": [0.01, -0.01], "C6": [0.1, -0.1], "S": [0.01, -0.01]}, "list_of_orders": [{"order": "the ground state's order (spins opposed in none of the C6–C6 pairs at 4.66 Å, all at 5.36 Å and all at 7.06 Å)", "energy_meV_per_magnetic_atom": -0.4}, {"order": "spins opposed in all of the C6–C6 pairs at 4.66 Å, all at 5.36 Å and all at 7.06 Å", "energy_meV_per_magnetic_atom": -0.4}, {"order": "spins opposed in all of the C6–C6 pairs at 4.66 Å, none at 5.36 Å and all at 7.06 Å", "energy_meV_per_magnetic_atom": -0.1}, {"order": "spins opposed in none of the C6–C6 pairs at 4.66 Å, none at 5.36 Å and all at 7.06 Å", "energy_meV_per_magnetic_atom": -0.1}, {"order": "parallel spins", "energy_meV_per_magnetic_atom": 0}]}, "ground_state": {"method": "r²SCAN+rVV10", "program": "dft", "energy_above_hull_meV_per_atom": 110}, "notes_on_the_results": {"notes": ["By their coarse meshes of k-points, the list's energies can be several meV off.", "The magnetic order is undecided, since the lowest states are too close to rank with confidence. One of them has a net moment of 1.0 μB per formula unit, and the values are for another. Spins are parallel out to 4.66 Å, and opposed in all of the C6–C6 pairs at 5.36 Å and in none at 6.27 Å. Each spin is spread over several atoms or lies between them. The spin density's absolute value adds up to 1.26 μB per formula unit, and the moments within atomic spheres, without their signs, to 0.38. The state that counts as parallel spins has a net moment of 1.00 μB per formula unit.", "This is the lowest state found from 16 collinear starts. The list's distances and energies, per magnetic atom, are from rougher runs with fewer k-points, on the structure relaxed from parallel spins. With the full k-points, and relaxed only where that promised a gain, this state lies 0.4 meV per magnetic atom below parallel spins. Relaxing this order promised next to no gain, so its structure is the one to which the parallel start relaxed. Most of the moment lies outside the spheres of the atoms that count as magnetic, so these energies aren't couplings between those atoms' spins. In the rougher runs, an opposed order at −0.4 meV per magnetic atom has a gap in r²SCAN+rVV10 that is 0.08 eV wider than parallel spins'. The list leaves out the starts that lost their opposed spins, or that were compared only on other k-points, and some higher states. The atoms that count as magnetic here are 1/10 of the C.", "Where a spin is spread over several atoms, as here, the gap in r²SCAN+rVV10 was typically about half of HSE06's in our tests.", "Another opposed order of its spins, which wasn't relaxed, may lie as low, and would have somewhat different moments and bands."]}}